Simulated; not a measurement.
{"formula": "SnSe2", "space_group": "P-3m1", "property": "the formation energy and the cohesive energy", "method": {"name": "the RPA on formation and cohesion, starting from the crystal as relaxed in r²SCAN+rVV10", "program": "VASP 6.6.1", "as_run": ["VASP calculated the energy by the RPA, with exact exchange, on r²SCAN's orbitals, for the structure that r²SCAN+rVV10 relaxed, and moved no atom."], "by_quantity": ["formation energy: RPA; from white Sn", "cohesive energy: RPA"], "in_general": "Exact exchange plus correlation in the random-phase approximation (RPA), on r²SCAN's orbitals, for the relaxed crystal, its elements and most free atoms, without vibrations. It takes metals and magnets. In our tests it missed 41 measured formation enthalpies by 0.05 eV per atom on average, and r²SCAN by 0.07. Twelve light insulators' cohesive energies were 0.1 to 0.4 eV per atom below the measurements in Goldzak et al. (2022). VASP gives the exchange and correlation energies. In a second check, our DFT code repeats them for the crystal and most elements, but no free atom. Our own scripts combine and extrapolate runs with several cutoffs, k-meshes, boxes and frozen cores.", "caveats": ["The error is judged from the changes with the k-mesh and from tests against a second program. The cohesive energy's error also has an allowance for the free atoms, which is largest, and partly a guess, for an open d shell. Both errors leave out the RPA's own error.", "The RPA's orbitals, r²SCAN's and not PBEsol's, were chosen here partly because they matched measured energies and volumes slightly better, in tests that may have included this crystal."]}, "notes": ["VASP calculated the energy by the RPA, with exact exchange, on r²SCAN's orbitals, for the structure that r²SCAN+rVV10 relaxed, and moved no atom.", "The error is judged from the changes with the k-mesh and from tests against a second program. The cohesive energy's error also has an allowance for the free atoms, which is largest, and partly a guess, for an open d shell. Both errors leave out the RPA's own error. Between two forms of one formula the elements cancel, which usually leaves an error of 0.01 to 0.025 eV per atom. The calculations went as far as 64 k-points for SnSe₂."], "values": {"formation_energy_by_the_RPA_in_eV_per_atom": "-0.45 (from white Sn)", "cohesive_energy_by_the_RPA_in_eV_per_atom": 3.12}, "structure": {"cell": {"a": 3.825, "c": 6.232}, "sites": [["Sn", "1a", 0, 0, 0], ["Se", "2d", "1/3", "2/3", 0.2529]], "relaxed_in": "r²SCAN+rVV10", "starting_structure": "a measured one from the Crystallography Open Database"}, "notes_on_the_results": {"notes": ["Formation energy by the RPA: −0.45 ± 0.03 eV per atom, from white Sn (space group I4_1/amd) and trigonal Se (space group P3_121), whose energies were found beforehand. Solid Sn and Se are as r²SCAN+rVV10 relaxed them.", "r²SCAN+rVV10 itself gives a formation energy of −0.444 eV per atom, from grey Sn (space group Fd-3m).", "Cohesive energy by the RPA: 3.12 ± 0.05 eV per atom, from free atoms, without zero-point motion. For comparison, it gives 3.28 for white Sn and 2.37 for trigonal Se, in eV per atom.", "r²SCAN+rVV10 itself gives a cohesive energy of 3.40 eV per atom. All of these leave out spin–orbit coupling, which lowers a free atom of Sn, whose shell is open. That alone would make a measured cohesive energy lower, by up to about 0.18 eV per atom."], "on_the_method": {"uncertainty_of_the_calculation": {"formation energy": "0.03 eV per atom", "cohesive energy": "0.05 eV per atom"}}}, "run_times": {"this_calculation": ["Choice of k-meshes: 1 s on 4 vCPUs (Intel Xeon).", "VASP, r²SCAN ground state, 6 runs (3 atoms): from 11 s (4×4×4 k-mesh) to 28 s (864 k-points) on 16 vCPUs, summing to 1.8 min.", "VASP, RPA@r²SCAN total energy with its ground state (3 atoms, 32 k-points, 400 eV cutoff, all bands, 267 eV response cutoff): 5.3 min on 32 vCPUs (Intel Xeon).", "VASP, EXX@r²SCAN energy with its ground state, 2 runs (3 atoms, 18 k-points): 13 to 23 s each on 16 vCPUs (AMD EPYC).", "VASP, RPA@r²SCAN total energy at reduced cutoffs with its ground state, 2 runs (3 atoms, 320 eV cutoff, bands to 220 eV, 150 eV response cutoff): 93 s (32 k-points) and 3.4 min (4×4×4 k-mesh) on 16 vCPUs (AMD EPYC).", "Together these used 4.8 vCPU-hours."]}}